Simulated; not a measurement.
{"formula": "Y4Au3Sn", "space_group": "Pmm2", "property": "orbital make-up of the electronic states", "method": {"name": "r²SCAN, with Löwdin's projections of the states", "program": "our DFT code", "known_error": "In our tests on 61 crystals, our DFT code and VASP agreed within 0.05 eV on a centre and 1 point on a share nine times in ten, but another choice of orbitals often changes a share by 10 to 60% of itself, and typically moves a centre by 0.1 eV, or by 0.3 for an early metal's d and 0.7 for a metal's p."}, "notes": ["Our DFT code projects the states on free atoms' orbitals, made orthogonal by Löwdin's method, and our own script averages over energy, so counts and shares are approximate.", "A shell's centre is the mean energy of the middle 80% of its filled states, over all its element's atoms, and its marks are the means around their 10% and 90% points. Its count includes its share of the bonds, so a formally empty shell has one too.", "Energies are from the Fermi level, and states are counted down to −12 eV, or −17 for Y 4d, Sn 5s and Sn 5p. A shell may have gaps between its marks, so its centre is a mean and needn't be a level. Weight in a distant band can pull a mark far out, and the centre too.", "Densities of states are of both spins, and are converged to about 5%, except beside narrow peaks and in dips. Those at the Fermi level are averaged over about 0.1 eV, so beside a steep edge they take in its tail.", "The rest of the states lies in shells that aren't named, such as most elements' outer s, or in no orbital, as between the atoms. Most metals' empty p shells aren't projected on, so their neighbours' counts and shares take in part of that weight.", "The d shell of Y is wide enough to take in part of the neighbours' states, so its weight in the filled states and at the Fermi level can be too high.", "These states are calculated without spin–orbit coupling, which would split Au 5d and Sn 5p."], "values": {"filled_shells": {"Y 4d": {"electrons_per_atom": 2.0, "centre_eV": -2.23, "lower_mark_eV": -5.7, "upper_mark_eV": -0.2}, "Au 5d": {"electrons_per_atom": 9.5, "centre_eV": -5.08, "lower_mark_eV": -5.8, "upper_mark_eV": -4.3}, "Sn 5s": {"electrons_per_atom": 1.4, "centre_eV": -7.61, "lower_mark_eV": -8.7, "upper_mark_eV": -3.9}, "Sn 5p": {"electrons_per_atom": 3.2, "centre_eV": -2.25, "lower_mark_eV": -5.2, "upper_mark_eV": -0.6}}, "states_at_the_fermi_level_per_eV_per_atom": 0.65, "mean_states_per_eV_per_atom_in_ranges_from_the_fermi_level": {"−1.5 to 0 eV": 0.57, "−0.3 to 0 eV": 0.73, "0 to 0.3 eV": 0.7, "0 to 1.5 eV": 0.77}, "shares_at_the_fermi_level_percent": {"Y 4d": 65, "Sn 5p": 7, "Au 5d": 3, "the rest": 24}, "states_at_the_fermi_level_per_eV_per_atom_of_its_element": {"Y 4d": 0.85, "Au 5d": 0.055, "Sn 5s": 0.012, "Sn 5p": 0.39}}, "structure": {"cell": {"a": 3.912, "b": 4.56, "c": 11.149}, "sites": [["Y", "1a", 0, 0, 0], ["Y", "1b", 0, 0.5, 0.296], ["Y", "1c", 0.5, 0, 0.5098], ["Y", "1d", 0.5, 0.5, 0.7764], ["Au", "1a", 0, 0, 0.7332], ["Au", "1b", 0, 0.5, 0.5614], ["Au", "1c", 0.5, 0, 0.2391], ["Sn", "1d", 0.5, 0.5, 0.0653]], "relaxed_in": "r²SCAN", "starting_structure": "a calculated one from the Alexandria database"}, "ground_state": {"method": "r²SCAN", "program": "our DFT code", "energy_above_hull_meV_per_atom": 33, "magnetic_order": "none"}, "notes_on_the_results": {"notes": ["Within 1.5 eV of the Fermi level the density of states, per eV and atom and averaged over about 0.1 eV, is highest (1.05) at +0.90 eV. Within 1.5 eV of the Fermi level it is lowest (0.27) at −1.05 eV."]}, "run_times": {"this_property": ["Our DFT code, r²SCAN single point with density of states (8 atoms, 288 k-points, 1,530-point k-mesh for the density of states): 46 s on 16 vCPUs (AMD EPYC)."]}}